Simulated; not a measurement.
{"formula": "Na7Al(CO3)2(HCO3)2F4", "space_group": "P-1", "property": "effective masses", "method": {"name": "r²SCAN without spin–orbit coupling or phonons, as the bare bands' conductivity masses, averaged over each edge's carriers at 300 K", "program": "The DFT code and BoltzTraP2 26.3.1", "known_error": "We have no test on bands as narrow as its holes', whose masses depend strongly on the functional, and whose real carriers often hop as small polarons, while in our tests the electrons' masses of 12 semiconductors were 8% off HSE06's."}, "notes": ["A carrier's mass is the harmonic mean over directions.", "The distance to the next band is the least at one k-point, among the states within 0.1 eV of the edge.", "A density-of-states mass gives the effective density of states at 300 K, and can lie under the conductivity mass where a band isn't parabolic.", "Values are capped at 50 mₑ. A heavier mass is only rough, and the interpolation's noise can make it far too light.", "Coordinates of k are in the reciprocal axes of the conventional cell.", "The remaining notes are on the crystal's structure and ground state.", "The gap in r²SCAN is typically 20 to 30% too narrow, by our tests."], "structure": {"cell": {"a": 6.418, "b": 6.602, "c": 8.791, "alpha": 80.32, "beta": 82.55, "gamma": 61.93}, "sites": [["Na", "1a", 0, 0, 0], ["Na", "1c", 0, 0.5, 0], ["Na", "1d", 0.5, 0, 0], ["Na", "2i", 0.3414, 0.3849, 0.6418], ["Na", "2i", 0.3417, 0.8813, 0.6439], ["Al", "1e", 0.5, 0.5, 0], ["H", "2i", -0.0026, 0.7636, 0.5075], ["C", "2i", 0.1754, 0.1126, 0.2998], ["C", "2i", 0.1845, 0.6119, 0.2851], ["O", "2i", 0.0291, 0.7662, 0.6184], ["O", "2i", 0.0273, 0.2591, 0.6615], ["O", "2i", 0.16, 0.132, 0.1568], ["O", "2i", 0.2164, 0.6082, 0.1354], ["O", "2i", 0.3534, 0.4946, 0.3733], ["O", "2i", 0.3596, 0.9929, 0.3732], ["F", "2i", 0.3596, 0.3921, 0.8916], ["F", "2i", 0.3661, 0.7864, 0.8935]], "relaxed_in": "r²SCAN", "starting_structure": "a measured one from the Crystallography Open Database"}, "values": {"electron_mass_mₑ": 0.61, "electron_masses_by_direction_mₑ": {"at 24° from b": 0.57, "at 16° from [10−1]": 0.62, "at 22° from [1−11]": 0.64}, "electron_density_of_states_mass_mₑ": 0.6, "effective_density_of_conduction_states_at_300_K_per_cm3": 1.2e+19, "conduction_bottom_at": "Γ", "distance_to_the_next_conduction_band_eV": 0.33, "hole_mass_mₑ": 42, "hole_masses_by_direction_mₑ": {"at 29° from [1−10]": 28, "at 16° from [1−1−1]": 31, "at 20° from b": "over 50"}, "hole_density_of_states_mass_mₑ": 20, "effective_density_of_valence_states_at_300_K_per_cm3": 2.3e+21, "valence_top_at": "zone-boundary point k = (0.5, 0, 0)", "distance_to_the_next_valence_band_eV": 0.0}, "ground_state": {"method": "r²SCAN", "program": "dft", "energy_above_hull_meV_per_atom": 0, "magnetic_order": "none"}, "notes_on_the_results": {"notes": ["Holes, whose edge lies at the zone-boundary point k = (0.5, 0, 0): 28.3 mₑ at 29° from [1−10], 31.3 at 16° from [1−1−1] and 200 at 20° from b, with a harmonic mean of 41.6. Their density-of-states mass, with all bands and valleys, is 20.1 mₑ. At the edge's own wavevector, the next band lies 0.06 eV lower. Among the states within 0.1 eV of the edge, that vertical distance falls to zero."]}, "run_times": {"this_property": ["r²SCAN single point with band energies, 5 runs (30 atoms, 32 k-points): from 12 s (bands at 86 k-points) to 43 s (bands at 320 k-points) on 16 vCPUs (AMD EPYC), summing to 1.9 min.", "BoltzTraP2, band interpolation and Boltzmann transport (30 atoms, 4 bands, 445 irreducible k-points): 8 s on 4 vCPUs (AMD EPYC).", "Together these used 30 vCPU-minutes."]}}